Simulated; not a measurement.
{"subject": "cubic BN with Mg on 1.56% of the B sites (1.3×10²¹ cm⁻³)", "series": ["Dopants on 1.56% of the B sites of cubic BN (1.3×10²¹ cm⁻³)", "Mg on B in cubic BN"], "host": {"name": "cubic BN", "space_group": "F-43m", "conventional_vectors_ang": {"a": [3.61, 0.0, 0.0], "b": [0.0, 3.61, 0.0], "c": [0.0, 0.0, 3.61]}, "about": "Its lattice was relaxed beforehand in our DFT code, with r²SCAN.", "conduction_edge_at": "X", "valence_edge_at": "Γ"}, "cell": {"about": "One neutral dopant in a periodic cell with the undoped lattice, so the dopants form an ordered array, all of them substitutional, with no pairs, clusters or compensating defects. It doesn't show whether so much can be dissolved, or how much of it would be active in a real sample. In particular, one neutral dopant can't form a negative DX centre by taking another's electron.", "formula": "B63N64Mg", "nearest_dopants_apart_ang": 10.2, "vectors_ang": [[0.0, 7.219, 7.219], [7.219, 0.0, 7.219], [7.219, 7.219, 0.0]]}, "structure": {"method": "r²SCAN in VASP 6.6.1 (our patched build), on a k-mesh of 3×3×3, through Γ, with our own optimiser. PBEsol first relaxed 6 starts with no symmetry in a cell of 64 atoms: the dopant on its site, with its neighbours moved out or in, with a bond broken in either of two ways, and shaken. r²SCAN then relaxed the lowest few there, each with the symmetry that it nearly had, and the best once more with no symmetry and a bond stretched. The lowest, and up to three others that might be lower at this concentration, were then relaxed in this cell. A form with less symmetry is taken only if it's lower by about 0.03 eV. In r²SCAN, a dopant whose valence differs from the replaced atom's began with a moment, and unless one is given lost it, or was lower without it. A hybrid's own relaxation, which wasn't run, might trap a carrier that this leaves free.", "site": "B site, beside 4 N", "point_group": "-43m", "keeps_the_site's_symmetry": true, "dopant's_move_ang": 0.0, "bonds_ang": ["N 1.822", "N 1.822", "N 1.822", "N 1.822"], "moment_bohr_magnetons": 0.97, "the_replaced_atom's_bonds_ang": ["N 1.563", "N 1.563", "N 1.563", "N 1.563"], "atoms_near_the_dopant_ang": ["Mg 0.000 0.000 0.000", "N 1.052 -1.052 -1.052", "N 1.052 1.052 1.052", "N -1.052 -1.052 1.052", "N -1.052 1.052 -1.052", "B 1.828 1.828 0.025", "B -1.829 -1.829 0.025", "B 1.829 0.025 1.828", "B -0.025 -1.829 1.828", "B -1.829 0.025 -1.829", "B -0.025 1.828 -1.829", "B 0.025 1.829 1.829", "B -1.829 -0.025 1.828", "B -1.829 1.828 -0.025", "B 0.025 -1.829 -1.829", "B 1.828 -0.025 -1.829", "B 1.828 -1.829 -0.025", "N 2.710 0.900 -0.900", "N -0.900 -2.710 -0.900", "N 2.710 -0.900 0.900", "N 0.900 -2.710 0.900", "N -0.900 -0.900 -2.710", "N 0.900 0.900 -2.710", "N 0.900 -0.900 2.710", "N 0.900 2.710 -0.900", "N -2.710 -0.900 -0.900", "N -0.900 0.900 2.710", "N -0.900 2.710 0.900", "N -2.710 0.900 0.900", "B 0.000 0.000 3.609", "B 0.000 3.609 0.000", "B -3.609 0.000 0.000", "B 3.609 0.000 0.000", "B 0.000 -3.609 0.000", "B 0.000 0.000 -3.609", "N 2.733 2.733 0.906", "N -2.733 -2.733 0.906", "N 2.733 0.906 2.733", "N -0.906 -2.733 2.733", "N -2.733 0.906 -2.733", "N -0.906 2.733 -2.733", "N 0.906 2.733 2.733", "N -2.733 -0.906 2.733", "N -2.733 2.733 -0.906", "N 0.906 -2.733 -2.733", "N 2.733 -0.906 -2.733", "N 2.733 -2.733 -0.906"]}, "lattice_strain": {"method": "r²SCAN in VASP 6.6.1 (our patched build): the doped cell's stress, less the undoped cell's and corrected for the plane waves' cutoff and the forces left on its atoms, over the host's stiffness. This is the strain that would free the cell, to first order, averaged over the dopant's orientations. It includes the free carriers' own effect. The bands below are at the undoped lattice, and the gap's further change is the undoped host's under this strain, in r²SCAN.", "known_error": "Against measured lattices, for 17 dopants in Si, Ge, diamond, GaAs, GaSb and two oxides, the median error in the strain over the dopants' density was 0.25 Å³, or 9%, with every sign right, which passed our check. In those oxides, Nb's in SrTiO₃ was 1% too large, and Sn's in In₂O₃ 37% too small. It has no layered host.", "mean_linear_strain_percent": 0.446, "linear_strain_over_the_dopants'_density_ang3": 3.36, "gap's_further_change_eV": -0.018}, "bands": {"method": "Each method is a self-consistent run in VASP 6.6.1 (our patched build) on the structure above, with a Gaussian smearing of 0.08 eV and no spin–orbit coupling. Our own script unfolds its orbitals by projecting them on the host's Bloch states. A doped cell's band edge is where most of the weight of the host's edge state has gone, so the dopant's own states may lie in the gap beyond it. Where the dopant splits degenerate states, an edge or valley is the mean of those that fold onto one k-point of the cell. Changes are from the same cell with no dopant, and an edge's own shift is against the mean potential at the cores of the host's atoms beyond the dopant's neighbours. A share on an atom is that of the weight within all the atoms' spheres. Carriers count as free where over half of their orbital (or 35%, if that gives a whole number of them) lies on the host's few states nearest the edge, or nearly all on its nearest dozen, and the edge itself holds some. Two filled orbitals that share one such state evenly count as one. The plane waves reach 430 eV, with the PAW files B_GW, Mg_GW and N_GW. Levels are from the doped cell's valence edge, and their ranges are over the k-points that were run. The dopant's own are the states with over a quarter of their weight on it, within the energies that were looked at. For these levels, an edge that isn't well defined is taken as the undoped cell's, aligned by the potential at the cores, or, in a cell with no free carriers or partly filled band, as its lowest empty level, if that is higher.", "known_error": "Which of a dopant's carriers are bound, and its own levels, weren't checked against measurements, and one dopant in a cell can't be a mixture of charge states. Mo on 6.25% of In₂O₃'s In sites has no free electrons here in HSE06, though measured Mo-doped films have 2 to 5×10²⁰ cm⁻³. In our tests on F in ZnO and Al in Si, a cutoff of 620 eV with finer grids moved the meta-GGAs' change of gap, Fermi level and mass by at most 1%. For Al in 54 atoms of Si, a finer k-mesh moved HSE06's by 3%, 1% and under 1%. The array's shape matters. For 147 dopants in two shapes of cell, scaled to one concentration, r²SCAN's change of gap differed by a median of 0.012 eV (28% of it), and for one in ten by over 0.04 eV, or more than its own size.", "HSE06, a screened hybrid": {"k_mesh": "2×2×2, through Γ", "spin": "It was started with a moment, and the array's moments are all parallel. An edge's level is the two spins' mean.", "outcome": "The dopant mixes so strongly with the host's valence band that its holes are neither clearly free nor clearly bound, so they are given no number, Fermi level or mass.", "moment_bohr_magnetons": {"in_the_dopant's_sphere": 0.03, "in_its_neighbours'": 0.39}, "undoped_gap_eV": 5.786, "conduction_edge": {"shift_eV": 0.018, "weight_kept_percent": 98, "on_the_dopant_percent": 1.2, "minority_spin_over_majority_eV": 0.003}, "valence_edge": {"note": "It isn't well defined, since the dopant spreads its weight over levels that lie well apart.", "split_in_the_minority_spin_between": [{"shift_eV": -0.282, "weight_percent": 50}, {"shift_eV": 0.449, "weight_percent": 48}]}, "impurity_bands_in_the_gap": [{"spin": "minority", "mean_eV": 0.36, "range_eV": [0.27, 0.45], "filled_percent": 56, "on_the_dopant_percent": 5, "on_its_neighbours_percent": 40, "can_hold_electrons": 2}], "energies_looked_at_eV": [-1.1, 9.3]}, "r²SCAN, a meta-GGA": {"k_mesh": "6×6×6, through Γ", "spin": "It was started with a moment, and the array's moments are all parallel. An edge's level is the two spins' mean.", "outcome": "The dopant mixes so strongly with the host's valence band that its holes are neither clearly free nor clearly bound, so they are given no number, Fermi level or mass.", "moment_bohr_magnetons": {"cell": 0.98, "in_the_dopant's_sphere": 0.03, "in_its_neighbours'": 0.36}, "undoped_gap_eV": 4.991, "conduction_edge": {"shift_eV": 0.02, "weight_kept_percent": 98, "on_the_dopant_percent": 1.1, "minority_spin_over_majority_eV": 0.005}, "valence_edge": {"note": "It isn't well defined, since the dopant spreads its weight over levels that lie well apart.", "split_in_the_minority_spin_between": [{"shift_eV": -0.301, "weight_percent": 41}, {"shift_eV": 0.282, "weight_percent": 57}]}, "impurity_bands_in_the_gap": [{"spin": "minority", "mean_eV": 0.17, "range_eV": [0.09, 0.28], "filled_percent": 51, "on_the_dopant_percent": 4, "on_its_neighbours_percent": 39, "can_hold_electrons": 2}], "energies_looked_at_eV": [-1.1, 8.5]}, "TASK, a meta-GGA made for band gaps": {"k_mesh": "6×6×6, through Γ", "spin": "It was started with a moment, and the array's moments are all parallel. An edge's level is the two spins' mean.", "outcome": "The dopant mixes so strongly with the host's valence band that its holes are neither clearly free nor clearly bound, so they are given no number, Fermi level or mass.", "moment_bohr_magnetons": {"cell": 0.94, "in_the_dopant's_sphere": 0.02, "in_its_neighbours'": 0.34}, "undoped_gap_eV": 5.445, "conduction_edge": {"shift_eV": 0.033, "weight_kept_percent": 98, "on_the_dopant_percent": 0.9, "minority_spin_over_majority_eV": 0.001}, "valence_edge": {"note": "It isn't well defined, since the dopant spreads its weight over levels that lie well apart.", "split_in_the_minority_spin_between": [{"shift_eV": -0.327, "weight_percent": 36}, {"shift_eV": 0.262, "weight_percent": 62}]}, "impurity_bands_in_the_gap": [{"spin": "minority", "mean_eV": 0.14, "range_eV": [0.04, 0.26], "filled_percent": 52, "on_the_dopant_percent": 4, "on_its_neighbours_percent": 37, "can_hold_electrons": 2}], "energies_looked_at_eV": [-1.1, 9.0]}, "LAK, a meta-GGA made for gaps and bonding": {"k_mesh": "6×6×6, through Γ", "spin": "It was started with a moment, and the array's moments are all parallel. An edge's level is the two spins' mean.", "outcome": "The dopant mixes so strongly with the host's valence band that its holes are neither clearly free nor clearly bound, so they are given no number, Fermi level or mass.", "moment_bohr_magnetons": {"cell": 0.98, "in_the_dopant's_sphere": 0.03, "in_its_neighbours'": 0.37}, "undoped_gap_eV": 5.527, "conduction_edge": {"shift_eV": 0.015, "weight_kept_percent": 98, "on_the_dopant_percent": 1.1, "minority_spin_over_majority_eV": 0.001}, "valence_edge": {"note": "It isn't well defined, since the dopant spreads its weight over levels that lie well apart.", "split_in_the_minority_spin_between": [{"shift_eV": -0.307, "weight_percent": 41}, {"shift_eV": 0.293, "weight_percent": 57}]}, "impurity_bands_in_the_gap": [{"spin": "minority", "mean_eV": 0.18, "range_eV": [0.1, 0.29], "filled_percent": 51, "on_the_dopant_percent": 4, "on_its_neighbours_percent": 39, "can_hold_electrons": 2}], "energies_looked_at_eV": [-1.0, 9.0]}}, "run_times": ["PBEsol relaxation of a doped cell in VASP, 6 runs (64 atoms): 123 to 264 s each on 8 vCPUs (AMD EPYC, Intel Xeon).", "r²SCAN relaxation of a doped cell in VASP (64 atoms): 181 s on 8 vCPUs (AMD EPYC).", "r²SCAN relaxation of a doped cell in VASP, 2 runs (64 to 128 atoms): 749 to 850 s each on 32 vCPUs (AMD EPYC).", "r²SCAN stress of the doped cell in VASP (128 atoms): 1,164 s on 32 vCPUs (Intel Xeon).", "r²SCAN stress of the undoped cell in VASP (128 atoms): 703 s on 32 vCPUs (AMD EPYC).", "r²SCAN bands of the doped cell in VASP (128 atoms): 1,479 s on 32 vCPUs (Intel Xeon).", "r²SCAN bands of the undoped cell in VASP (128 atoms): 618 s on 32 vCPUs (Intel Xeon).", "TASK bands of the doped cell in VASP (128 atoms): 1,450 s on 32 vCPUs (Intel Xeon).", "TASK bands of the undoped cell in VASP (128 atoms): 1,050 s on 32 vCPUs (AMD EPYC).", "LAK bands of the doped cell in VASP (128 atoms): 2,944 s on 32 vCPUs (AMD EPYC).", "LAK bands of the undoped cell in VASP (128 atoms): 838 s on 32 vCPUs (AMD EPYC).", "HSE06 bands of the doped cell in VASP (128 atoms): 11,598 s on 32 vCPUs (AMD EPYC).", "HSE06 bands of the undoped cell in VASP (128 atoms): 4,329 s on 32 vCPUs (AMD EPYC)."]}